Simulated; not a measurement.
{"formula": "RhPd", "space_group": "P3m1", "property": "Bader charges", "method": {"name": "r²SCAN, with Bader's analysis of the density", "program": "our DFT code", "known_error": "In our tests on over 100 crystals, our DFT code's and VASP's mean charges of an element differed by 0.01 e in the median, and by about 0.3 e at most, in perchlorates, where our DFT code's match a calculation with all the electrons."}, "notes": ["A Bader charge is not an oxidation state: in a salt it's usually smaller, and in an alloy it also counts how the atoms share the space.", "Our own script averages the atoms' charges, and gives any maximum of the density on a bond between two like atoms of a non-metal or metalloid to those atoms.", "Electrons between the atoms, as in an electride, count as an atom's unless the density has a maximum there."], "caution": "The crystal's structure or ground state is in some doubt; see the notes after the results.", "structure": {"cell": {"a": 2.724, "c": 8.922}, "sites": [["Rh", "1a", 0, 0, 0], ["Rh", "1b", "1/3", "2/3", 0.2364], ["Pd", "1a", 0, 0, 0.4892], ["Pd", "1c", "2/3", "1/3", 0.7484]], "relaxed_in": "r²SCAN", "starting_structure": "a calculated one from the Alexandria database"}, "values": {"mean_charges_e": {"Rh": 0.04, "Pd": -0.04}, "mean_basin_volumes_Å3": {"Rh": 14.0, "Pd": 14.6}}, "ground_state": {"method": "r²SCAN", "program": "our DFT code", "energy_above_hull_meV_per_atom": 59, "magnetic_order": "none", "kind_of_order_is_decided_in_this_method": false}, "notes_on_the_results": {"notes": ["The remaining notes are on the crystal's structure and ground state.", "Another structure of this formula, one from Alexandria in space group R-3m, lies 16 meV per atom below the crystal.", "The magnetic order is undecided, since the lowest states are too close to rank with confidence."]}, "run_times": {"this_property": ["Our DFT code, r²SCAN single point with Bader charges (4 atoms, 4,500 k-points): 57 s on 4 vCPUs (Intel Xeon)."]}}